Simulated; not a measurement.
{"formula": "Ti2MnSi2", "space_group": "Immm", "property": "magnetocrystalline anisotropy and orbital moments", "method": {"name": "r²SCAN with spin–orbit coupling, in the projected form, by second variation, summed by tetrahedra", "program": "dft", "known_error": "On 20 ferromagnetic metals in our tests, given their measured structures and orders, it had the measured easy direction for 16 and the anisotropy constant within a factor of two for 10, but another order can reverse its sign. r²SCAN has no unique form for spins that can tilt. On 60 random magnets with small cells, in the DFT code but with smearing, older PAW data and coarser k-meshes, the spin–orbit part in its multicollinear form, which we trust less, differed from the projected form's by a median of 21%, and had the other sign for 6. In the projected form, second variation came within 10% of self-consistent runs for 56 of the 58 of those that had both."}, "notes": ["The anisotropy is for 0 K, and includes the dipolar energy. We haven't tested the orbital moments against measurements.", "The remaining notes are on the crystal's structure and ground state.", "r²SCAN can give a metal moments that are too large, or that the real one lacks, and can choose the wrong order."], "caution": "Some of these results are doubtful; see the notes after them.", "values": {"anisotropy_constant_MJ_per_m3": 0.092, "anisotropy_energy_meV_per_magnetic_atom": 0.042, "easy_axis": "b", "hard_axis": "a", "direction_is_clear_of_the_k_point_error": true, "orbital_moments_μB": {"spins along b": {"Ti": -0.005, "Mn": 0.015}, "spins along c": {"Ti": 0.002, "Mn": 0.012}}}, "structure": {"cell": {"a": 3.722, "b": 5.213, "c": 7.467}, "sites": [["Ti", "4i", 0, 0, 0.2968], ["Mn", "2b", 0, 0.5, 0.5], ["Si", "4g", 0, 0.277, 0]], "relaxed_in": "r²SCAN", "starting_structure": "a calculated one from the Alexandria database"}, "ground_state": {"method": "r²SCAN", "program": "dft", "energy_above_hull_meV_per_atom": 53, "magnetic_order": "antiferromagnetic"}, "notes_on_the_results": {"notes": ["In the calculated order, spins are parallel out to 3.72 Å, and opposed in all of the Mn–Mn pairs at 4.92 Å and in none at 5.21 Å. The real crystal's pattern can be another.", "Spin–orbit coupling is added to the collinear state by second variation. In r²SCAN the spin moments within atomic spheres are Ti ±0.16, Mn ±2.89, Si ±0.04 μB.", "The easiest direction is b. Spins along c cost 0.042 meV per magnetic atom more, and along a, the hardest, 0.187. The barrier between the first two is K = 0.092 MJ/m³, to within about 0.006 from the k-points and how they are summed.", "In meV per magnetic atom, the energy along c less that along b is made of −0.0012 from spin–orbit coupling in second variation with smearing, +0.0052 from removing the smearing and +0.0376 from the dipolar fields between the atoms (without a sample's shape). Half the change in each element's spin–orbit energy is Ti +0.0163, Mn −0.0125, Si −0.0048. That splits what two elements cause together equally between them, and would add up to the first part if second order were exact. The shares leave out what removing the smearing adds, so they are at best a rough guide to which element causes the anisotropy.", "Orbital moments are means over a site's atoms, projected on orthogonalised (Löwdin) atomic orbitals, in second variation, and positive where parallel to the atom's spin.", "The elements' parts nearly cancel, so second variation may be far off a self-consistent result.", "The dipolar part is summed over the spin density of the run without spin–orbit coupling. It leaves out each atom's field on itself, taking an atom to be all the points that lie nearest to it. With touching spheres as the atoms, it would be +0.0332 meV per magnetic atom, in place of +0.0376.", "In its projected form, r²SCAN sees the spin density only along the direction that is being tested, so a tilt of the spins away from that direction has no exchange field.", "The finest k-mesh has 2,048 points. The directions' energies are summed on it by tetrahedra, which have no smearing but converge more slowly with the k-mesh. The density, the spin and orbital moments and the elements' shares have a Gaussian smearing of 0.1 eV. The PAW data and the cutoff, of 528 eV, are the defaults of the DFT code."]}, "run_times": {"this_property": ["r²SCAN single point (10 atoms, 256 k-points, spin-polarised): 17 s on 4 vCPUs (Intel Xeon).", "NumPy and SciPy, dipolar sum over the spin density: 3 s on 4 vCPUs (Intel Xeon).", "r²SCAN single point with force-theorem magnetic anisotropy, continued from the converged state (10 atoms, 256 k-points, 2,048-point k-mesh for the non-self-consistent bands, spin-polarised): 3.0 min on 4 vCPUs (Intel Xeon).", "Together these used 13 vCPU-minutes."]}}